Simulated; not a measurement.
{"series": "Zn on the Si site of amorphous SiO₂ in a stack of amorphous SiO₂ on amorphous InGaZnO₄, by its depth at interface 2, amorphous InGaZnO₄ over amorphous SiO₂", "what_changes": "its depth, and with it the local bonds and strain, and the potential of any built-in field, which in a glass is an accident of this small cell", "about": "These values are gathered from the members' own records, and the series may have further members that aren't given here. A pair of members is compared in the methods that have both. The methods disagree on it if two put it in opposite orders, each by more than any stated margin, and it's otherwise too close to tell if one is within that margin. Signs are counted likewise. A percentage is null where the mean size is within the margin. Agreement between methods doesn't show that they're right.", "quantities": [{"quantity": "the level 0/−1, in eV over the valence edge of amorphous InGaZnO₄", "methods_and_checks": ["Plane-wave PAW DFT, with waves that fade out about a cutoff of 510 eV and end at 561, the one k-point (¼, ¼, ¼) and 0.01 eV of Gaussian smearing. The meta-GGA r²SCAN and the screened hybrid HSE06 each relaxed all the atoms, at a fixed lattice. Each cell is a periodic stack of 200 to 350 atoms or so, and a charge's images are corrected for in a model of layered dielectrics. Each charge has the lowest form that a search found near that site with the charge kept at the defect. Where a level lies outside the stack's gap, one of its charges is only metastable, and may lie several eV over a form that gives its carrier to the bands. A layer's band edges are calculated apart, in the same functional on a k-mesh, and lined up by the potential at its inner atoms. They are the bulk material's, and lack a thin layer's confinement, though a monolayer's are those of the lone sheet. A crystal's have r²SCAN's shift from spin–orbit coupling, which nothing else has, and a glass's lie in the tails of its bands. Against 10 measured levels of dangling bonds at Si and SiC under SiO₂, HSE06 was 0.58 eV off on average (28% of the gap). That failed our check, as it did no better between like cases than predicting no change. On Si its +1/0 levels were on average 0.31 eV too low (28%), and its 0/−1 levels 0.13 eV too high (12%). On SiC those of a C adatom over a second-layer C, which may not be the measured centre, were 2.01 eV too high (62%). Against 46 measured levels of main-group defects in bulk crystals, placed in the middle of such stacks' channels, HSE06 gave a value for 43, and was 0.13 eV off on average (7% of the gap). That missed our marks, but beat predicting no change between like cases. Against 24 measured levels of transition metals placed likewise, HSE06 was 0.18 eV off on average (13% of the gap). That passed our check. Against 9 measured levels in insulators, which are less surely assigned, HSE06 gave a value for 7, and was 0.54 eV off on average (8% of the insulator's calculated gap), mostly too low. That missed our marks, but beat predicting no change between like cases. Against 36 measured valence offsets at insulators, HSE06 was 0.73 eV off on average (36% of their size), mostly too low. That missed our marks, but beat predicting no change between like cases. HSE06's isotropic hyperfine couplings were a median of 22% from 9 measured ones. That missed our marks, but beat predicting no change between like cases."], "members": [{"member": "5.7 Å into the amorphous SiO₂ from interface 2, amorphous InGaZnO₄ over amorphous SiO₂ (at Si142, which was bonded to four O)", "note": "In HSE06 these two charges are never the lowest together. In HSE06 these atoms have left their sites in the clean stack, by up to 1.7 Å: in charge −2, O239. The energies and levels of such a charge include that rearrangement. In charge −1 the atoms ended in different forms in HSE06 and r²SCAN, so part of their difference is one of structure. In HSE06's charge −2 the stack has rebonded well beyond the defect, and an atom over 5 Å away has moved by over 1 Å. Its energy and levels include that rearrangement. In HSE06's charge 0 the stack's own anions have bonded to each other (O84–O139), which takes two holes. A level that makes such a bond may be the stack's own, and the search reaches it beside only some defects.", "HSE06": 2.05, "HISS": 2.69, "TASK": 0.71, "r²SCAN": 0.85}, {"member": "2.1 Å into the amorphous SiO₂ from interface 2, amorphous InGaZnO₄ over amorphous SiO₂ (at Si160, which was bonded to four O)", "note": "In HSE06 these two charges are never the lowest together. In HSE06 these atoms have left their sites in the clean stack, by up to 2.0 Å: in charge +1, O124, O126 and O180; in charge −1 and −2, O124 and O180. The energies and levels of such a charge include that rearrangement. In charge −2 the atoms ended in different forms in HSE06 and r²SCAN, so part of their difference is one of structure. In HSE06's charge +1, 0, −1 and −2 the stack has rebonded well beyond the defect, and an atom over 5 Å away has moved by over 1 Å. Its energy and levels include that rearrangement. In HSE06's charge 0 the stack's own anions have bonded to each other (O90–O217), which takes two holes. A level that makes such a bond may be the stack's own, and the search reaches it beside only some defects. A cell of twice the area moves HSE06's energy of charge +1 by +0.31 eV, so the values aren't converged to better than that. In HSE06's charge 0, −1 and −2 the atoms that have moved or rebonded reach nearly or right across the cell, so that form may need its own periodic images. ", "HSE06": 1.91, "HISS": 2.46, "TASK": 0.5, "r²SCAN": 0.81}, {"member": "0.8 Å into the amorphous SiO₂ from interface 2, amorphous InGaZnO₄ over amorphous SiO₂ (at Si152, which was bonded to four O)", "note": "In HSE06 these two charges are never the lowest together. In HSE06 these atoms have left their sites in the clean stack, by up to 1.6 Å: in charge 0, −1 and −2, O90. The energies and levels of such a charge include that rearrangement. In HSE06's charge 0 the stack's own anions have bonded to each other (O99–O222), which takes two holes. A level that makes such a bond may be the stack's own, and the search reaches it beside only some defects. A cell of twice the area moves HSE06's energy of charge 0 by +0.18 eV and −2 by -0.15 eV, so the values aren't converged to better than that. In a cell of twice the area, charge −1 and −2 relaxed to other bonds, which is part of its change there.", "HSE06": 1.84, "HISS": 2.48, "TASK": 0.46, "r²SCAN": 0.66}, {"member": "0.5 Å into the amorphous SiO₂ from interface 2, amorphous InGaZnO₄ over amorphous SiO₂ (at Si155, which was bonded to four O)", "note": "In HSE06 these atoms have left their sites in the clean stack, by up to 1.8 Å: in charge 0, O90; in charge −1 and −2, Ga8 and Zn44. The energies and levels of such a charge include that rearrangement. In charge −1 and −2 the atoms ended in different forms in HSE06 and r²SCAN, so part of their difference is one of structure. In HSE06's charge −1 and −2 the stack has rebonded well beyond the defect, and an atom over 5 Å away has moved by over 1 Å. Its energy and levels include that rearrangement. In HSE06's charge 0 the stack's own anions have bonded to each other (O90–O228), which takes two holes. A level that makes such a bond may be the stack's own, and the search reaches it beside only some defects. In HSE06's charge −1 and −2 the atoms that have moved or rebonded reach nearly or right across the cell, so that form may need its own periodic images. ", "HSE06": 1.11, "HISS": 1.45, "TASK": -0.25, "r²SCAN": 0.12}], "agreement": {"margin": 0.05, "HISS against HSE06": {"on_each_member's_sign": {"agree": 4, "disagree": 0}, "on_each_pair's_order": {"agree": 5, "disagree": 0, "too_close_to_tell": 1}, "mean_difference": 0.542, "mean_absolute_difference_as_percent_of_the_mean_size": 31.4, "mean_absolute_difference_in_changes_between_members_as_percent_of_their_mean_size": 34.3}, "TASK against HSE06": {"on_each_member's_sign": {"agree": 3, "disagree": 1}, "on_each_pair's_order": {"agree": 5, "disagree": 0, "too_close_to_tell": 1}, "mean_difference": -1.37, "mean_absolute_difference_as_percent_of_the_mean_size": 79.5, "mean_absolute_difference_in_changes_between_members_as_percent_of_their_mean_size": 8.0}, "r²SCAN against HSE06": {"on_each_member's_sign": {"agree": 4, "disagree": 0}, "on_each_pair's_order": {"agree": 5, "disagree": 0, "too_close_to_tell": 1}, "mean_difference": -1.12, "mean_absolute_difference_as_percent_of_the_mean_size": 64.7, "mean_absolute_difference_in_changes_between_members_as_percent_of_their_mean_size": 24.6}}}, {"quantity": "the level 0/−2, in eV over the valence edge of amorphous InGaZnO₄", "methods_and_checks": ["Plane-wave PAW DFT, with waves that fade out about a cutoff of 510 eV and end at 561, the one k-point (¼, ¼, ¼) and 0.01 eV of Gaussian smearing. The meta-GGA r²SCAN and the screened hybrid HSE06 each relaxed all the atoms, at a fixed lattice. Each cell is a periodic stack of 200 to 350 atoms or so, and a charge's images are corrected for in a model of layered dielectrics. Each charge has the lowest form that a search found near that site with the charge kept at the defect. Where a level lies outside the stack's gap, one of its charges is only metastable, and may lie several eV over a form that gives its carrier to the bands. A layer's band edges are calculated apart, in the same functional on a k-mesh, and lined up by the potential at its inner atoms. They are the bulk material's, and lack a thin layer's confinement, though a monolayer's are those of the lone sheet. A crystal's have r²SCAN's shift from spin–orbit coupling, which nothing else has, and a glass's lie in the tails of its bands. Against 10 measured levels of dangling bonds at Si and SiC under SiO₂, HSE06 was 0.58 eV off on average (28% of the gap). That failed our check, as it did no better between like cases than predicting no change. On Si its +1/0 levels were on average 0.31 eV too low (28%), and its 0/−1 levels 0.13 eV too high (12%). On SiC those of a C adatom over a second-layer C, which may not be the measured centre, were 2.01 eV too high (62%). Against 46 measured levels of main-group defects in bulk crystals, placed in the middle of such stacks' channels, HSE06 gave a value for 43, and was 0.13 eV off on average (7% of the gap). That missed our marks, but beat predicting no change between like cases. Against 24 measured levels of transition metals placed likewise, HSE06 was 0.18 eV off on average (13% of the gap). That passed our check. Against 9 measured levels in insulators, which are less surely assigned, HSE06 gave a value for 7, and was 0.54 eV off on average (8% of the insulator's calculated gap), mostly too low. That missed our marks, but beat predicting no change between like cases. Against 36 measured valence offsets at insulators, HSE06 was 0.73 eV off on average (36% of their size), mostly too low. That missed our marks, but beat predicting no change between like cases. HSE06's isotropic hyperfine couplings were a median of 22% from 9 measured ones. That missed our marks, but beat predicting no change between like cases."], "members": [{"member": "5.7 Å into the amorphous SiO₂ from interface 2, amorphous InGaZnO₄ over amorphous SiO₂ (at Si142, which was bonded to four O)", "note": "In HSE06 these atoms have left their sites in the clean stack, by up to 1.7 Å: in charge −2, O239. The energies and levels of such a charge include that rearrangement. In charge −1 the atoms ended in different forms in HSE06 and r²SCAN, so part of their difference is one of structure. In HSE06's charge −2 the stack has rebonded well beyond the defect, and an atom over 5 Å away has moved by over 1 Å. Its energy and levels include that rearrangement. In HSE06's charge 0 the stack's own anions have bonded to each other (O84–O139), which takes two holes. A level that makes such a bond may be the stack's own, and the search reaches it beside only some defects.", "HSE06": 2.03, "HISS": 2.56, "TASK": 0.78, "r²SCAN": 1.07}, {"member": "2.1 Å into the amorphous SiO₂ from interface 2, amorphous InGaZnO₄ over amorphous SiO₂ (at Si160, which was bonded to four O)", "note": "In HSE06 these atoms have left their sites in the clean stack, by up to 2.0 Å: in charge +1, O124, O126 and O180; in charge −1 and −2, O124 and O180. The energies and levels of such a charge include that rearrangement. In charge −2 the atoms ended in different forms in HSE06 and r²SCAN, so part of their difference is one of structure. In HSE06's charge +1, 0, −1 and −2 the stack has rebonded well beyond the defect, and an atom over 5 Å away has moved by over 1 Å. Its energy and levels include that rearrangement. In HSE06's charge 0 the stack's own anions have bonded to each other (O90–O217), which takes two holes. A level that makes such a bond may be the stack's own, and the search reaches it beside only some defects. A cell of twice the area moves HSE06's energy of charge +1 by +0.31 eV, so the values aren't converged to better than that. In HSE06's charge 0, −1 and −2 the atoms that have moved or rebonded reach nearly or right across the cell, so that form may need its own periodic images. ", "HSE06": 1.87, "HISS": 2.37, "TASK": 0.54, "r²SCAN": 0.94}, {"member": "0.8 Å into the amorphous SiO₂ from interface 2, amorphous InGaZnO₄ over amorphous SiO₂ (at Si152, which was bonded to four O)", "note": "In HSE06 these atoms have left their sites in the clean stack, by up to 1.6 Å: in charge 0, −1 and −2, O90. The energies and levels of such a charge include that rearrangement. In HSE06's charge 0 the stack's own anions have bonded to each other (O99–O222), which takes two holes. A level that makes such a bond may be the stack's own, and the search reaches it beside only some defects. A cell of twice the area moves HSE06's energy of charge 0 by +0.18 eV and −2 by -0.15 eV, so the values aren't converged to better than that. In a cell of twice the area, charge −1 and −2 relaxed to other bonds, which is part of its change there.", "HSE06": 1.74, "HISS": 2.34, "TASK": 0.59, "r²SCAN": 0.81}], "agreement": {"margin": 0.05, "HISS against HSE06": {"on_each_member's_sign": {"agree": 3, "disagree": 0}, "on_each_pair's_order": {"agree": 2, "disagree": 0, "too_close_to_tell": 1}, "mean_difference": 0.543, "mean_absolute_difference_as_percent_of_the_mean_size": 28.9, "mean_absolute_difference_in_changes_between_members_as_percent_of_their_mean_size": 34.5}, "TASK against HSE06": {"on_each_member's_sign": {"agree": 3, "disagree": 0}, "on_each_pair's_order": {"agree": 2, "disagree": 0, "too_close_to_tell": 1}, "mean_difference": -1.24, "mean_absolute_difference_as_percent_of_the_mean_size": 66.1, "mean_absolute_difference_in_changes_between_members_as_percent_of_their_mean_size": 62.1}, "r²SCAN against HSE06": {"on_each_member's_sign": {"agree": 3, "disagree": 0}, "on_each_pair's_order": {"agree": 3, "disagree": 0}, "mean_difference": -0.94, "mean_absolute_difference_as_percent_of_the_mean_size": 50.0, "mean_absolute_difference_in_changes_between_members_as_percent_of_their_mean_size": 10.3}}}, {"quantity": "the level −1/−2, in eV over the valence edge of amorphous InGaZnO₄", "methods_and_checks": ["Plane-wave PAW DFT, with waves that fade out about a cutoff of 510 eV and end at 561, the one k-point (¼, ¼, ¼) and 0.01 eV of Gaussian smearing. The meta-GGA r²SCAN and the screened hybrid HSE06 each relaxed all the atoms, at a fixed lattice. Each cell is a periodic stack of 200 to 350 atoms or so, and a charge's images are corrected for in a model of layered dielectrics. Each charge has the lowest form that a search found near that site with the charge kept at the defect. Where a level lies outside the stack's gap, one of its charges is only metastable, and may lie several eV over a form that gives its carrier to the bands. A layer's band edges are calculated apart, in the same functional on a k-mesh, and lined up by the potential at its inner atoms. They are the bulk material's, and lack a thin layer's confinement, though a monolayer's are those of the lone sheet. A crystal's have r²SCAN's shift from spin–orbit coupling, which nothing else has, and a glass's lie in the tails of its bands. Against 10 measured levels of dangling bonds at Si and SiC under SiO₂, HSE06 was 0.58 eV off on average (28% of the gap). That failed our check, as it did no better between like cases than predicting no change. On Si its +1/0 levels were on average 0.31 eV too low (28%), and its 0/−1 levels 0.13 eV too high (12%). On SiC those of a C adatom over a second-layer C, which may not be the measured centre, were 2.01 eV too high (62%). Against 46 measured levels of main-group defects in bulk crystals, placed in the middle of such stacks' channels, HSE06 gave a value for 43, and was 0.13 eV off on average (7% of the gap). That missed our marks, but beat predicting no change between like cases. Against 24 measured levels of transition metals placed likewise, HSE06 was 0.18 eV off on average (13% of the gap). That passed our check. Against 9 measured levels in insulators, which are less surely assigned, HSE06 gave a value for 7, and was 0.54 eV off on average (8% of the insulator's calculated gap), mostly too low. That missed our marks, but beat predicting no change between like cases. Against 36 measured valence offsets at insulators, HSE06 was 0.73 eV off on average (36% of their size), mostly too low. That missed our marks, but beat predicting no change between like cases. HSE06's isotropic hyperfine couplings were a median of 22% from 9 measured ones. That missed our marks, but beat predicting no change between like cases."], "members": [{"member": "5.7 Å into the amorphous SiO₂ from interface 2, amorphous InGaZnO₄ over amorphous SiO₂ (at Si142, which was bonded to four O)", "note": "In HSE06 these two charges are never the lowest together. In HSE06 these atoms have left their sites in the clean stack, by up to 1.7 Å: in charge −2, O239. The energies and levels of such a charge include that rearrangement. In charge −1 the atoms ended in different forms in HSE06 and r²SCAN, so part of their difference is one of structure. In HSE06's charge −2 the stack has rebonded well beyond the defect, and an atom over 5 Å away has moved by over 1 Å. Its energy and levels include that rearrangement. In HSE06's charge 0 the stack's own anions have bonded to each other (O84–O139), which takes two holes. A level that makes such a bond may be the stack's own, and the search reaches it beside only some defects.", "HSE06": 2.0, "HISS": 2.42, "TASK": 0.86, "r²SCAN": 1.29}, {"member": "2.1 Å into the amorphous SiO₂ from interface 2, amorphous InGaZnO₄ over amorphous SiO₂ (at Si160, which was bonded to four O)", "note": "In HSE06 these two charges are never the lowest together. In HSE06 these atoms have left their sites in the clean stack, by up to 2.0 Å: in charge +1, O124, O126 and O180; in charge −1 and −2, O124 and O180. The energies and levels of such a charge include that rearrangement. In charge −2 the atoms ended in different forms in HSE06 and r²SCAN, so part of their difference is one of structure. In HSE06's charge +1, 0, −1 and −2 the stack has rebonded well beyond the defect, and an atom over 5 Å away has moved by over 1 Å. Its energy and levels include that rearrangement. In HSE06's charge 0 the stack's own anions have bonded to each other (O90–O217), which takes two holes. A level that makes such a bond may be the stack's own, and the search reaches it beside only some defects. A cell of twice the area moves HSE06's energy of charge +1 by +0.31 eV, so the values aren't converged to better than that. In HSE06's charge 0, −1 and −2 the atoms that have moved or rebonded reach nearly or right across the cell, so that form may need its own periodic images. ", "HSE06": 1.83, "HISS": 2.28, "TASK": 0.58, "r²SCAN": 1.07}, {"member": "0.8 Å into the amorphous SiO₂ from interface 2, amorphous InGaZnO₄ over amorphous SiO₂ (at Si152, which was bonded to four O)", "note": "In HSE06 these two charges are never the lowest together. In HSE06 these atoms have left their sites in the clean stack, by up to 1.6 Å: in charge 0, −1 and −2, O90. The energies and levels of such a charge include that rearrangement. In HSE06's charge 0 the stack's own anions have bonded to each other (O99–O222), which takes two holes. A level that makes such a bond may be the stack's own, and the search reaches it beside only some defects. A cell of twice the area moves HSE06's energy of charge 0 by +0.18 eV and −2 by -0.15 eV, so the values aren't converged to better than that. In a cell of twice the area, charge −1 and −2 relaxed to other bonds, which is part of its change there.", "HSE06": 1.64, "HISS": 2.19, "TASK": 0.71, "r²SCAN": 0.95}, {"member": "0.5 Å into the amorphous SiO₂ from interface 2, amorphous InGaZnO₄ over amorphous SiO₂ (at Si155, which was bonded to four O)", "note": "In HSE06 these atoms have left their sites in the clean stack, by up to 1.8 Å: in charge 0, O90; in charge −1 and −2, Ga8 and Zn44. The energies and levels of such a charge include that rearrangement. In charge −1 and −2 the atoms ended in different forms in HSE06 and r²SCAN, so part of their difference is one of structure. In HSE06's charge −1 and −2 the stack has rebonded well beyond the defect, and an atom over 5 Å away has moved by over 1 Å. Its energy and levels include that rearrangement. In HSE06's charge 0 the stack's own anions have bonded to each other (O90–O228), which takes two holes. A level that makes such a bond may be the stack's own, and the search reaches it beside only some defects. In HSE06's charge −1 and −2 the atoms that have moved or rebonded reach nearly or right across the cell, so that form may need its own periodic images. ", "HSE06": 1.45, "HISS": 2.01, "TASK": 0.42, "r²SCAN": 0.6}], "agreement": {"margin": 0.05, "HISS against HSE06": {"on_each_member's_sign": {"agree": 4, "disagree": 0}, "on_each_pair's_order": {"agree": 6, "disagree": 0}, "mean_difference": 0.495, "mean_absolute_difference_as_percent_of_the_mean_size": 28.6, "mean_absolute_difference_in_changes_between_members_as_percent_of_their_mean_size": 28.3}, "TASK against HSE06": {"on_each_member's_sign": {"agree": 4, "disagree": 0}, "on_each_pair's_order": {"agree": 5, "disagree": 1}, "mean_difference": -1.09, "mean_absolute_difference_as_percent_of_the_mean_size": 62.9, "mean_absolute_difference_in_changes_between_members_as_percent_of_their_mean_size": 58.2}, "r²SCAN against HSE06": {"on_each_member's_sign": {"agree": 4, "disagree": 0}, "on_each_pair's_order": {"agree": 6, "disagree": 0}, "mean_difference": -0.752, "mean_absolute_difference_as_percent_of_the_mean_size": 43.5, "mean_absolute_difference_in_changes_between_members_as_percent_of_their_mean_size": 28.8}}}, {"quantity": "the formation energy of charge 0, in eV, with atoms exchanged with their elements", "methods_and_checks": ["Plane-wave PAW DFT, with waves that fade out about a cutoff of 510 eV and end at 561, the one k-point (¼, ¼, ¼) and 0.01 eV of Gaussian smearing. The meta-GGA r²SCAN and the screened hybrid HSE06 each relaxed all the atoms, at a fixed lattice. Each cell is a periodic stack of 200 to 350 atoms or so, and a charge's images are corrected for in a model of layered dielectrics. Each charge has the lowest form that a search found near that site with the charge kept at the defect. Where a level lies outside the stack's gap, one of its charges is only metastable, and may lie several eV over a form that gives its carrier to the bands. A layer's band edges are calculated apart, in the same functional on a k-mesh, and lined up by the potential at its inner atoms. They are the bulk material's, and lack a thin layer's confinement, though a monolayer's are those of the lone sheet. A crystal's have r²SCAN's shift from spin–orbit coupling, which nothing else has, and a glass's lie in the tails of its bands. Against 10 measured levels of dangling bonds at Si and SiC under SiO₂, HSE06 was 0.58 eV off on average (28% of the gap). That failed our check, as it did no better between like cases than predicting no change. On Si its +1/0 levels were on average 0.31 eV too low (28%), and its 0/−1 levels 0.13 eV too high (12%). On SiC those of a C adatom over a second-layer C, which may not be the measured centre, were 2.01 eV too high (62%). Against 46 measured levels of main-group defects in bulk crystals, placed in the middle of such stacks' channels, HSE06 gave a value for 43, and was 0.13 eV off on average (7% of the gap). That missed our marks, but beat predicting no change between like cases. Against 24 measured levels of transition metals placed likewise, HSE06 was 0.18 eV off on average (13% of the gap). That passed our check. Against 9 measured levels in insulators, which are less surely assigned, HSE06 gave a value for 7, and was 0.54 eV off on average (8% of the insulator's calculated gap), mostly too low. That missed our marks, but beat predicting no change between like cases. Against 36 measured valence offsets at insulators, HSE06 was 0.73 eV off on average (36% of their size), mostly too low. That missed our marks, but beat predicting no change between like cases. HSE06's isotropic hyperfine couplings were a median of 22% from 9 measured ones. That missed our marks, but beat predicting no change between like cases."], "members": [{"member": "5.7 Å into the amorphous SiO₂ from interface 2, amorphous InGaZnO₄ over amorphous SiO₂ (at Si142, which was bonded to four O)", "note": "In HSE06 these atoms have left their sites in the clean stack, by up to 1.7 Å: in charge −2, O239. The energies and levels of such a charge include that rearrangement. In charge −1 the atoms ended in different forms in HSE06 and r²SCAN, so part of their difference is one of structure. In HSE06's charge −2 the stack has rebonded well beyond the defect, and an atom over 5 Å away has moved by over 1 Å. Its energy and levels include that rearrangement. In HSE06's charge 0 the stack's own anions have bonded to each other (O84–O139), which takes two holes. A level that makes such a bond may be the stack's own, and the search reaches it beside only some defects.", "HSE06": 8.86, "HISS": 9.3, "r²SCAN": 8.98}, {"member": "2.1 Å into the amorphous SiO₂ from interface 2, amorphous InGaZnO₄ over amorphous SiO₂ (at Si160, which was bonded to four O)", "note": "In HSE06 these atoms have left their sites in the clean stack, by up to 2.0 Å: in charge +1, O124, O126 and O180; in charge −1 and −2, O124 and O180. The energies and levels of such a charge include that rearrangement. In charge −2 the atoms ended in different forms in HSE06 and r²SCAN, so part of their difference is one of structure. In HSE06's charge +1, 0, −1 and −2 the stack has rebonded well beyond the defect, and an atom over 5 Å away has moved by over 1 Å. Its energy and levels include that rearrangement. In HSE06's charge 0 the stack's own anions have bonded to each other (O90–O217), which takes two holes. A level that makes such a bond may be the stack's own, and the search reaches it beside only some defects. A cell of twice the area moves HSE06's energy of charge +1 by +0.31 eV, so the values aren't converged to better than that. In HSE06's charge 0, −1 and −2 the atoms that have moved or rebonded reach nearly or right across the cell, so that form may need its own periodic images. ", "HSE06": 7.18, "HISS": 7.42, "r²SCAN": 7.47}, {"member": "0.8 Å into the amorphous SiO₂ from interface 2, amorphous InGaZnO₄ over amorphous SiO₂ (at Si152, which was bonded to four O)", "note": "In HSE06 these atoms have left their sites in the clean stack, by up to 1.6 Å: in charge 0, −1 and −2, O90. The energies and levels of such a charge include that rearrangement. In HSE06's charge 0 the stack's own anions have bonded to each other (O99–O222), which takes two holes. A level that makes such a bond may be the stack's own, and the search reaches it beside only some defects. A cell of twice the area moves HSE06's energy of charge 0 by +0.18 eV and −2 by -0.15 eV, so the values aren't converged to better than that. In a cell of twice the area, charge −1 and −2 relaxed to other bonds, which is part of its change there.", "HSE06": 7.11, "HISS": 7.32, "r²SCAN": 7.23}, {"member": "0.5 Å into the amorphous SiO₂ from interface 2, amorphous InGaZnO₄ over amorphous SiO₂ (at Si155, which was bonded to four O)", "note": "In HSE06 these atoms have left their sites in the clean stack, by up to 1.8 Å: in charge 0, O90; in charge −1 and −2, Ga8 and Zn44. The energies and levels of such a charge include that rearrangement. In charge −1 and −2 the atoms ended in different forms in HSE06 and r²SCAN, so part of their difference is one of structure. In HSE06's charge −1 and −2 the stack has rebonded well beyond the defect, and an atom over 5 Å away has moved by over 1 Å. Its energy and levels include that rearrangement. In HSE06's charge 0 the stack's own anions have bonded to each other (O90–O228), which takes two holes. A level that makes such a bond may be the stack's own, and the search reaches it beside only some defects. In HSE06's charge −1 and −2 the atoms that have moved or rebonded reach nearly or right across the cell, so that form may need its own periodic images. ", "HSE06": 7.55, "HISS": 7.79, "r²SCAN": 7.65}], "agreement": {"margin": 0.05, "all methods": {"on_each_member's_sign": {"agree": 4, "disagree": 0}, "on_each_pair's_order": {"agree": 6, "disagree": 0}}, "HISS against HSE06": {"on_each_member's_sign": {"agree": 4, "disagree": 0}, "on_each_pair's_order": {"agree": 6, "disagree": 0}, "mean_difference": 0.283, "mean_absolute_difference_as_percent_of_the_mean_size": 3.7, "mean_absolute_difference_in_changes_between_members_as_percent_of_their_mean_size": 12.3}, "r²SCAN against HSE06": {"on_each_member's_sign": {"agree": 4, "disagree": 0}, "on_each_pair's_order": {"agree": 6, "disagree": 0}, "mean_difference": 0.158, "mean_absolute_difference_as_percent_of_the_mean_size": 2.1, "mean_absolute_difference_in_changes_between_members_as_percent_of_their_mean_size": 10.1}}}, {"quantity": "the formation energy of charge −1, in eV, with atoms exchanged with their elements and the Fermi level at the valence edge of amorphous InGaZnO₄", "methods_and_checks": ["Plane-wave PAW DFT, with waves that fade out about a cutoff of 510 eV and end at 561, the one k-point (¼, ¼, ¼) and 0.01 eV of Gaussian smearing. The meta-GGA r²SCAN and the screened hybrid HSE06 each relaxed all the atoms, at a fixed lattice. Each cell is a periodic stack of 200 to 350 atoms or so, and a charge's images are corrected for in a model of layered dielectrics. Each charge has the lowest form that a search found near that site with the charge kept at the defect. Where a level lies outside the stack's gap, one of its charges is only metastable, and may lie several eV over a form that gives its carrier to the bands. A layer's band edges are calculated apart, in the same functional on a k-mesh, and lined up by the potential at its inner atoms. They are the bulk material's, and lack a thin layer's confinement, though a monolayer's are those of the lone sheet. A crystal's have r²SCAN's shift from spin–orbit coupling, which nothing else has, and a glass's lie in the tails of its bands. Against 10 measured levels of dangling bonds at Si and SiC under SiO₂, HSE06 was 0.58 eV off on average (28% of the gap). That failed our check, as it did no better between like cases than predicting no change. On Si its +1/0 levels were on average 0.31 eV too low (28%), and its 0/−1 levels 0.13 eV too high (12%). On SiC those of a C adatom over a second-layer C, which may not be the measured centre, were 2.01 eV too high (62%). Against 46 measured levels of main-group defects in bulk crystals, placed in the middle of such stacks' channels, HSE06 gave a value for 43, and was 0.13 eV off on average (7% of the gap). That missed our marks, but beat predicting no change between like cases. Against 24 measured levels of transition metals placed likewise, HSE06 was 0.18 eV off on average (13% of the gap). That passed our check. Against 9 measured levels in insulators, which are less surely assigned, HSE06 gave a value for 7, and was 0.54 eV off on average (8% of the insulator's calculated gap), mostly too low. That missed our marks, but beat predicting no change between like cases. Against 36 measured valence offsets at insulators, HSE06 was 0.73 eV off on average (36% of their size), mostly too low. That missed our marks, but beat predicting no change between like cases. HSE06's isotropic hyperfine couplings were a median of 22% from 9 measured ones. That missed our marks, but beat predicting no change between like cases."], "members": [{"member": "5.7 Å into the amorphous SiO₂ from interface 2, amorphous InGaZnO₄ over amorphous SiO₂ (at Si142, which was bonded to four O)", "note": "In HSE06 these atoms have left their sites in the clean stack, by up to 1.7 Å: in charge −2, O239. The energies and levels of such a charge include that rearrangement. In charge −1 the atoms ended in different forms in HSE06 and r²SCAN, so part of their difference is one of structure. In HSE06's charge −2 the stack has rebonded well beyond the defect, and an atom over 5 Å away has moved by over 1 Å. Its energy and levels include that rearrangement. In HSE06's charge 0 the stack's own anions have bonded to each other (O84–O139), which takes two holes. A level that makes such a bond may be the stack's own, and the search reaches it beside only some defects.", "HSE06": 10.91, "HISS": 12.0, "r²SCAN": 9.83}, {"member": "2.1 Å into the amorphous SiO₂ from interface 2, amorphous InGaZnO₄ over amorphous SiO₂ (at Si160, which was bonded to four O)", "note": "In HSE06 these atoms have left their sites in the clean stack, by up to 2.0 Å: in charge +1, O124, O126 and O180; in charge −1 and −2, O124 and O180. The energies and levels of such a charge include that rearrangement. In charge −2 the atoms ended in different forms in HSE06 and r²SCAN, so part of their difference is one of structure. In HSE06's charge +1, 0, −1 and −2 the stack has rebonded well beyond the defect, and an atom over 5 Å away has moved by over 1 Å. Its energy and levels include that rearrangement. In HSE06's charge 0 the stack's own anions have bonded to each other (O90–O217), which takes two holes. A level that makes such a bond may be the stack's own, and the search reaches it beside only some defects. A cell of twice the area moves HSE06's energy of charge +1 by +0.31 eV, so the values aren't converged to better than that. In HSE06's charge 0, −1 and −2 the atoms that have moved or rebonded reach nearly or right across the cell, so that form may need its own periodic images. ", "HSE06": 9.08, "HISS": 9.88, "r²SCAN": 8.28}, {"member": "0.8 Å into the amorphous SiO₂ from interface 2, amorphous InGaZnO₄ over amorphous SiO₂ (at Si152, which was bonded to four O)", "note": "In HSE06 these atoms have left their sites in the clean stack, by up to 1.6 Å: in charge 0, −1 and −2, O90. The energies and levels of such a charge include that rearrangement. In HSE06's charge 0 the stack's own anions have bonded to each other (O99–O222), which takes two holes. A level that makes such a bond may be the stack's own, and the search reaches it beside only some defects. A cell of twice the area moves HSE06's energy of charge 0 by +0.18 eV and −2 by -0.15 eV, so the values aren't converged to better than that. In a cell of twice the area, charge −1 and −2 relaxed to other bonds, which is part of its change there.", "HSE06": 8.95, "HISS": 9.81, "r²SCAN": 7.89}, {"member": "0.5 Å into the amorphous SiO₂ from interface 2, amorphous InGaZnO₄ over amorphous SiO₂ (at Si155, which was bonded to four O)", "note": "In HSE06 these atoms have left their sites in the clean stack, by up to 1.8 Å: in charge 0, O90; in charge −1 and −2, Ga8 and Zn44. The energies and levels of such a charge include that rearrangement. In charge −1 and −2 the atoms ended in different forms in HSE06 and r²SCAN, so part of their difference is one of structure. In HSE06's charge −1 and −2 the stack has rebonded well beyond the defect, and an atom over 5 Å away has moved by over 1 Å. Its energy and levels include that rearrangement. In HSE06's charge 0 the stack's own anions have bonded to each other (O90–O228), which takes two holes. A level that makes such a bond may be the stack's own, and the search reaches it beside only some defects. In HSE06's charge −1 and −2 the atoms that have moved or rebonded reach nearly or right across the cell, so that form may need its own periodic images. ", "HSE06": 8.65, "HISS": 9.24, "r²SCAN": 7.77}], "agreement": {"margin": 0.05, "all methods": {"on_each_member's_sign": {"agree": 4, "disagree": 0}, "on_each_pair's_order": {"agree": 6, "disagree": 0}}, "HISS against HSE06": {"on_each_member's_sign": {"agree": 4, "disagree": 0}, "on_each_pair's_order": {"agree": 6, "disagree": 0}, "mean_difference": 0.835, "mean_absolute_difference_as_percent_of_the_mean_size": 8.9, "mean_absolute_difference_in_changes_between_members_as_percent_of_their_mean_size": 22.6}, "r²SCAN against HSE06": {"on_each_member's_sign": {"agree": 4, "disagree": 0}, "on_each_pair's_order": {"agree": 6, "disagree": 0}, "mean_difference": -0.955, "mean_absolute_difference_as_percent_of_the_mean_size": 10.2, "mean_absolute_difference_in_changes_between_members_as_percent_of_their_mean_size": 14.8}}}, {"quantity": "the formation energy of charge −2, in eV, with atoms exchanged with their elements and the Fermi level at the valence edge of amorphous InGaZnO₄", "methods_and_checks": ["Plane-wave PAW DFT, with waves that fade out about a cutoff of 510 eV and end at 561, the one k-point (¼, ¼, ¼) and 0.01 eV of Gaussian smearing. The meta-GGA r²SCAN and the screened hybrid HSE06 each relaxed all the atoms, at a fixed lattice. Each cell is a periodic stack of 200 to 350 atoms or so, and a charge's images are corrected for in a model of layered dielectrics. Each charge has the lowest form that a search found near that site with the charge kept at the defect. Where a level lies outside the stack's gap, one of its charges is only metastable, and may lie several eV over a form that gives its carrier to the bands. A layer's band edges are calculated apart, in the same functional on a k-mesh, and lined up by the potential at its inner atoms. They are the bulk material's, and lack a thin layer's confinement, though a monolayer's are those of the lone sheet. A crystal's have r²SCAN's shift from spin–orbit coupling, which nothing else has, and a glass's lie in the tails of its bands. Against 10 measured levels of dangling bonds at Si and SiC under SiO₂, HSE06 was 0.58 eV off on average (28% of the gap). That failed our check, as it did no better between like cases than predicting no change. On Si its +1/0 levels were on average 0.31 eV too low (28%), and its 0/−1 levels 0.13 eV too high (12%). On SiC those of a C adatom over a second-layer C, which may not be the measured centre, were 2.01 eV too high (62%). Against 46 measured levels of main-group defects in bulk crystals, placed in the middle of such stacks' channels, HSE06 gave a value for 43, and was 0.13 eV off on average (7% of the gap). That missed our marks, but beat predicting no change between like cases. Against 24 measured levels of transition metals placed likewise, HSE06 was 0.18 eV off on average (13% of the gap). That passed our check. Against 9 measured levels in insulators, which are less surely assigned, HSE06 gave a value for 7, and was 0.54 eV off on average (8% of the insulator's calculated gap), mostly too low. That missed our marks, but beat predicting no change between like cases. Against 36 measured valence offsets at insulators, HSE06 was 0.73 eV off on average (36% of their size), mostly too low. That missed our marks, but beat predicting no change between like cases. HSE06's isotropic hyperfine couplings were a median of 22% from 9 measured ones. That missed our marks, but beat predicting no change between like cases."], "members": [{"member": "5.7 Å into the amorphous SiO₂ from interface 2, amorphous InGaZnO₄ over amorphous SiO₂ (at Si142, which was bonded to four O)", "note": "In HSE06 these atoms have left their sites in the clean stack, by up to 1.7 Å: in charge −2, O239. The energies and levels of such a charge include that rearrangement. In charge −1 the atoms ended in different forms in HSE06 and r²SCAN, so part of their difference is one of structure. In HSE06's charge −2 the stack has rebonded well beyond the defect, and an atom over 5 Å away has moved by over 1 Å. Its energy and levels include that rearrangement. In HSE06's charge 0 the stack's own anions have bonded to each other (O84–O139), which takes two holes. A level that makes such a bond may be the stack's own, and the search reaches it beside only some defects.", "HSE06": 12.92, "HISS": 14.42, "r²SCAN": 11.12}, {"member": "2.1 Å into the amorphous SiO₂ from interface 2, amorphous InGaZnO₄ over amorphous SiO₂ (at Si160, which was bonded to four O)", "note": "In HSE06 these atoms have left their sites in the clean stack, by up to 2.0 Å: in charge +1, O124, O126 and O180; in charge −1 and −2, O124 and O180. The energies and levels of such a charge include that rearrangement. In charge −2 the atoms ended in different forms in HSE06 and r²SCAN, so part of their difference is one of structure. In HSE06's charge +1, 0, −1 and −2 the stack has rebonded well beyond the defect, and an atom over 5 Å away has moved by over 1 Å. Its energy and levels include that rearrangement. In HSE06's charge 0 the stack's own anions have bonded to each other (O90–O217), which takes two holes. A level that makes such a bond may be the stack's own, and the search reaches it beside only some defects. A cell of twice the area moves HSE06's energy of charge +1 by +0.31 eV, so the values aren't converged to better than that. In HSE06's charge 0, −1 and −2 the atoms that have moved or rebonded reach nearly or right across the cell, so that form may need its own periodic images. ", "HSE06": 10.92, "HISS": 12.16, "r²SCAN": 9.35}, {"member": "0.8 Å into the amorphous SiO₂ from interface 2, amorphous InGaZnO₄ over amorphous SiO₂ (at Si152, which was bonded to four O)", "note": "In HSE06 these atoms have left their sites in the clean stack, by up to 1.6 Å: in charge 0, −1 and −2, O90. The energies and levels of such a charge include that rearrangement. In HSE06's charge 0 the stack's own anions have bonded to each other (O99–O222), which takes two holes. A level that makes such a bond may be the stack's own, and the search reaches it beside only some defects. A cell of twice the area moves HSE06's energy of charge 0 by +0.18 eV and −2 by -0.15 eV, so the values aren't converged to better than that. In a cell of twice the area, charge −1 and −2 relaxed to other bonds, which is part of its change there.", "HSE06": 10.6, "HISS": 12.0, "r²SCAN": 8.84}, {"member": "0.5 Å into the amorphous SiO₂ from interface 2, amorphous InGaZnO₄ over amorphous SiO₂ (at Si155, which was bonded to four O)", "note": "In HSE06 these atoms have left their sites in the clean stack, by up to 1.8 Å: in charge 0, O90; in charge −1 and −2, Ga8 and Zn44. The energies and levels of such a charge include that rearrangement. In charge −1 and −2 the atoms ended in different forms in HSE06 and r²SCAN, so part of their difference is one of structure. In HSE06's charge −1 and −2 the stack has rebonded well beyond the defect, and an atom over 5 Å away has moved by over 1 Å. Its energy and levels include that rearrangement. In HSE06's charge 0 the stack's own anions have bonded to each other (O90–O228), which takes two holes. A level that makes such a bond may be the stack's own, and the search reaches it beside only some defects. In HSE06's charge −1 and −2 the atoms that have moved or rebonded reach nearly or right across the cell, so that form may need its own periodic images. ", "HSE06": 10.1, "HISS": 11.25, "r²SCAN": 8.37}], "agreement": {"margin": 0.05, "all methods": {"on_each_member's_sign": {"agree": 4, "disagree": 0}, "on_each_pair's_order": {"agree": 6, "disagree": 0}}, "HISS against HSE06": {"on_each_member's_sign": {"agree": 4, "disagree": 0}, "on_each_pair's_order": {"agree": 6, "disagree": 0}, "mean_difference": 1.32, "mean_absolute_difference_as_percent_of_the_mean_size": 11.9, "mean_absolute_difference_in_changes_between_members_as_percent_of_their_mean_size": 13.8}, "r²SCAN against HSE06": {"on_each_member's_sign": {"agree": 4, "disagree": 0}, "on_each_pair's_order": {"agree": 6, "disagree": 0}, "mean_difference": -1.72, "mean_absolute_difference_as_percent_of_the_mean_size": 15.4, "mean_absolute_difference_in_changes_between_members_as_percent_of_their_mean_size": 8.2}}}]}